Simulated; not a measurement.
{"formula": "K3Au3Sb2", "space_group": "R-3m", "property": "large polarons", "method": {"name": "r²SCAN+rVV10, by Fröhlich's model and Feynman's solution of it, from the band masses, the Born charges and the vibrations at Γ, with the response to a field in r²SCAN", "program": "dft", "known_error": "In our tests on six simple semiconductors and halides, the electrons' coupling lay within 20% of the value that follows from measurements in five (listed by Devreese, arXiv:cond-mat/0004497) and was half of it in CuCl (whose measured phonon we took from memory), and holes, edges of d or f bands and compounds of Pb, Bi or Po weren't tested."}, "notes": ["Spin–orbit coupling is left out. Where an edge is made of the levels of Au or Sb, other than s levels, it can change that carrier's mass severalfold, and the other values change with the mass.", "Masses are in electron masses, at the polar phonons' energy from each band edge, and α is the Fröhlich coupling. The model leaves out short-range forces, which can trap a carrier whatever its α.", "Here k is in the reciprocal vectors of the cell that is given.", "The remaining notes are on the crystal's structure and ground state.", "Without spin–orbit coupling, a narrow gap in r²SCAN+rVV10 of a compound of Sb, Te, Hg or Tl can be too wide as well as too narrow.", "With spin–orbit coupling a gap in r²SCAN+rVV10 is usually too narrow, so it needn't be nearer the real one than the gap without."], "caution": "Some of these results are doubtful; see the notes after them.", "values": {"electron_frohlich_coupling": null, "electron_polaron_binding_meV": null, "electron_polaron_mass_m_e": null, "hole_frohlich_coupling": null, "hole_polaron_binding_meV": null, "hole_polaron_mass_m_e": null, "mean_longitudinal_polar_phonon_meV": null}, "structure": {"cell": {"a": 6.154, "c": 21.542}, "sites": [["K", "3a", 0, 0, 0], ["K", "6c", 0, 0, 0.4204], ["Au", "9d", 0.5, 0, 0.5], ["Sb", "6c", 0, 0, 0.2599]], "relaxed_in": "r²SCAN+rVV10", "starting_structure": "a measured one from the Crystallography Open Database"}, "ground_state": {"method": "r²SCAN+rVV10", "program": "dft", "energy_above_hull_meV_per_atom": 0, "magnetic_order": "none"}, "notes_on_the_results": {"notes": ["A polar vibration is so soft that the coupling depends on small errors in the forces. The lowest polar one lies at 36 cm⁻¹, and its kinetic energy is 97% Au. Adding (2.5 meV)² to the square of each vibration's energy changes the coupling by more than our limit of 8%.", "ε∞ is 9.83 and ε₀ is 15.4, and 1/ε∞ − 1/ε₀, as a mean over directions, is 0.0372. The longitudinal polar modes that screen most lie between 7 and 20 meV. Of all this, only ε∞ counts as a value.", "Electrons, at the zone-boundary point k = (0, 0, 1.5): the conductivity mass is 0.20, and α uses ⟨√m⟩² = 0.26. Summed over the polar modes, α is 0.73, and with a mean phonon of 12 meV the length √(ħ/2mω) is 35.6 Å. The polaron is bound by 8.6 meV, and its mass is 0.24. With the band's anisotropy, the coupling is taken to add to the polaron's mass as α = 0.93 would in a round band. By direction and band, the masses run from about 0.13 to 2.3 or more, so one mass stands for them only roughly. None of these numbers for the electrons counts as a value, since they rest on that soft vibration.", "Holes, at the zone-boundary point k = (0, 0, 1.5): the conductivity mass is 0.58, and α uses ⟨√m⟩² = 0.59, over 2 bands. Summed over the polar modes, α is 1.05, and with a mean phonon of 12 meV the length √(ħ/2mω) is 23.5 Å. The polaron is bound by 12.5 meV, and its mass is 0.71. By direction and band, the masses run from about 0.17 to 1.8 or more, so one mass stands for them only roughly. None of these numbers for the holes counts as a value, since they rest on that soft vibration, and since in r²SCAN+rVV10 another valley at a point near k = (0.07, 0.47, 1), or a flat stretch of the band, lies within 0.05 eV of their edge, and the model leaves that out.", "With so narrow a calculated gap, ε∞ and a light band's mass can be far off, and the polarons' values with them."]}, "run_times": {"this_property": ["r²SCAN+rVV10 finite-difference Γ-point phonons with their ground state (8 atoms, 108 k-points): 27 s on 16 vCPUs (AMD EPYC).", "r²SCAN DFPT permittivity and Born charges with their ground state (8 atoms, 108 k-points, 7×7×7 k-mesh for the density and further k-points of its own for the field's response): 98 s on 16 vCPUs (AMD EPYC).", "r²SCAN+rVV10 single point with band energies, 5 runs (8 atoms, 50 k-points): from 9 s (bands at 11 k-points) to 15 s (bands at 56 k-points) on 4 vCPUs (AMD EPYC), summing to 55 s.", "Together these used 37 vCPU-minutes."]}}